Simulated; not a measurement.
{"formula": "MnTh2Se5", "space_group": "C2/c", "property": "electric field gradients and quadrupole couplings", "method": {"name": "r²SCAN+rVV10", "program": "dft", "known_error": "In our tests on 74 crystals, none a known magnet or with a U, 83 quadrupole couplings lay typically 10% from the measured ones, but small ones can be far off, and in four salts with nearly degenerate d orbitals Fe's Mössbauer splittings were mostly 1.6 to 3 times too large."}, "notes": ["The gradients are for atoms at rest. Vzz is the tensor's principal value of largest size. A coupling is the size of eQVzz/h, for the isotope's tabulated quadrupole moment Q (Stone, IAEA, INDC(NDS)-0833, 2021). A site's number counts its element's sites in the structure's order.", "Spin–orbit coupling is left out, which can move the gradients at and beside Th. In our tests it moved some heavy elements' by next to nothing, and Bi's in Bi₂Se₃ by over half.", "We haven't compared a gradient at Th with measurement, so the known error doesn't cover it.", "The gradients are those of the magnetic state, whose order, uneven filling of the orbitals or slight distortion can give a site a gradient or an asymmetry that the structure's symmetry forbids. Where it makes a site's atoms differ, the largest is given. An NQR line leaves out the hyperfine field of that order, which would split it.", "The remaining notes are on the crystal's structure and ground state.", "Without a U, the gap in r²SCAN+rVV10 of a compound with moments on an open d shell can be several times too narrow.", "r²SCAN+rVV10 can choose the wrong magnetic order, or give one to a crystal that really has none."], "caution": "Some of these results are doubtful; see the notes after them.", "structure": {"cell": {"a": 15.727, "b": 6.733, "c": 7.546, "beta": 96.25}, "sites": [["Mn", "4c", 0.25, 0.25, 0], ["Th", "8f", 0.1041, 0.2224, 0.578], ["Se", "4e", 0, 0.0783, 0.25], ["Se", "8f", 0.0881, 0.3774, 0.9296], ["Se", "8f", 0.22, 0.0806, 0.3131]], "relaxed_in": "r²SCAN+rVV10", "starting_structure": "a calculated one from the Alexandria database"}, "values": {"sites": {"Mn": {"Vzz_1e21_V_per_m2": 2.1, "asymmetry": 0.36, "Vzz_axis": "towards a neighbouring Se", "isotope": "55Mn", "quadrupole_coupling_size_MHz": 16.8, "highest_NQR_line_MHz": 4.91}, "Th": {"Vzz_1e21_V_per_m2": -15.7, "asymmetry": 0.62, "isotope": "229Th", "quadrupole_coupling_size_MHz": 1182, "highest_NQR_line_MHz": 333}, "Se1": {"Vzz_1e21_V_per_m2": 4.17, "asymmetry": 0.94}, "Se2": {"Vzz_1e21_V_per_m2": 5.95, "asymmetry": 0.83}, "Se3": {"Vzz_1e21_V_per_m2": -7.72, "asymmetry": 0.73}}}, "ground_state": {"method": "r²SCAN+rVV10", "program": "dft", "energy_above_hull_meV_per_atom": 0, "magnetic_order": "antiferromagnetic"}, "notes_on_the_results": {"notes": ["By Löwdin's projections, Mn's d orbitals hold 5.39 electrons, and dxy + dx²−y² − (dxz + dyz)/2 − dz² is +0.02, with z along the axis of Vzz. These counts move charge from anions to cations, so they compare only between sites with like neighbours, and to about 0.03 electron. A positive imbalance makes Vzz more positive, but uneven p orbitals, which aren't counted, often outweigh it.", "Where the asymmetry is near 1, Vzz's sign and axis say little."]}, "run_times": {"this_property": ["r²SCAN+rVV10 single point with electric field gradients (16 atoms, 100 k-points, spin-polarised): 37 s on 16 vCPUs (AMD EPYC).", "r²SCAN+rVV10 single point (16 atoms, 100 k-points, spin-polarised): 2.7 min on 16 vCPUs (Intel Xeon).", "Together these used 53 vCPU-minutes."]}}